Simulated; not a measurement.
{"formula": "Ni5Al", "space_group": "C2/m", "property": "magnetic moments under pressure", "method": {"name": "r²SCAN, from cells of slightly less and more volume with the shape and atoms relaxed, at 0 K", "program": "dft", "known_error": "In our tests of r²SCAN on three strongly magnetic metals, the net moment's fall with pressure was within 12% of the measured one in two of them, but three times too small in YFe₂, and in 29 crystals whose d ln m/d ln V was 1 or more, another meta-GGA found no magnetic order in half, and typically differed by a factor of two in the rest."}, "notes": ["The remaining notes are on the crystal's structure and ground state.", "r²SCAN can give a metal moments that are too large, or that the real one lacks, and can choose the wrong order."], "caution": "The crystal's structure or ground state is in some doubt; see the notes after the results.", "values": {"log_moment_slope_with_log_volume": 1.44, "hydrostatic_bulk_modulus_GPa": 204}, "structure": {"cell": {"a": 7.809, "b": 3.522, "c": 4.957, "beta": 107.57}, "sites": [["Ni", "2a", 0, 0, 0], ["Ni", "4i", 0.3324, 0, 0.1626], ["Ni", "4i", 0.3336, 0, 0.67], ["Al", "2c", 0, 0, 0.5]], "relaxed_in": "r²SCAN", "starting_structure": "a calculated one from the Alexandria database"}, "ground_state": {"method": "r²SCAN", "program": "dft", "energy_above_hull_meV_per_atom": 36, "magnetic_order": "ferromagnetic"}, "notes_on_the_results": {"notes": ["With 2% less and more volume (steps of 0.02 in ln V), and the shape and atoms relaxed, in the same magnetic order, the pressure changes by +4.28 and −3.89 GPa, which is a bulk modulus of 204 GPa. Each 1% of volume changes a by 0.33%, b by 0.33% and c by 0.34%, and the angles too.", "The integral of the spin density's size, which is 0.47 μB per atom, changes by −2.82% when squeezed and by +2.92% when stretched, so d ln m/d ln V is 1.44. The net moment changes by −0.052 and +0.055 μB per formula unit.", "The remaining notes are on the crystal's structure and ground state.", "Another structure of this formula, one from Alexandria in space group Cmmm, lies 19 meV per atom below the crystal."]}, "run_times": {"this_property": ["r²SCAN relaxation in a fixed cell, 9 runs (6 atoms, 1,470 k-points, spin-polarised): from 14 s (1 step) to 1.7 min (3 steps) on 16 vCPUs, summing to 6.6 min."]}}